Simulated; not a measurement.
{"formula": "LaEr3S6", "space_group": "P2_1/m", "property": "dielectric response", "method": {"name": "r²SCAN perturbation theory, at 0 K", "program": "our DFT code", "known_error": "In our tests against measurements, in r²SCAN, electronic permittivities of main-group and closed-shell compounds were typically 4% too high (65 crystals), and static ones under 20 were 4% off (85, mostly measured at room temperature), but no tested crystal had 4f in the core without being an oxide."}, "notes": ["In our tests on crystals that have gaps under 1.5 eV and no Pb or Bi, the electronic permittivity was up to 40% off.", "The indices and the reflectance, at normal incidence, hold well below the gap and above the vibrations, and the polarisability is by Clausius and Mossotti's relation. A single permittivity is a mean over directions, and the single index and the reflectance follow from the mean electronic permittivity. The principal indices are listed lowest first, and the birefringence is their spread.", "Tensors have x along a and y in the plane of a and b, and a Born tensor is that of the atom at its site's listed position, with a row for each direction of the field. An element's sites are numbered in the structure's order.", "The listed frequencies are harmonic, at Γ and transverse, with each degenerate set given once. Stability away from Γ wasn't calculated.", "The remaining notes are on the crystal's structure and ground state.", "Er is calculated as trivalent, with its 4f electrons held in the core, so their moment and levels are left out. Its PAW file is pslibrary's, regenerated with an added f projector that was set by agreement with VASP.", "The gap in r²SCAN is typically 20 to 30% too narrow, by our tests."], "caution": "Some of these results are doubtful; see the notes after them.", "structure": {"cell": {"a": 11.032, "b": 3.982, "c": 11.298, "beta": 108.88}, "sites": [["La", "2e", 0.0515, 0.25, 0.196], ["Er", "2e", 0.1613, 0.25, 0.5883], ["Er", "2e", 0.4457, 0.25, 0.3336], ["Er", "2e", 0.6786, 0.25, 0.001], ["S", "2e", 0.1219, 0.25, 0.9634], ["S", "2e", 0.3925, 0.25, 0.556], ["S", "2e", 0.4781, 0.25, 0.1111], ["S", "2e", 0.7287, 0.25, 0.7697], ["S", "2e", 0.8011, 0.25, 0.2514], ["S", "2e", 0.9179, 0.25, 0.5909]], "relaxed_in": "r²SCAN", "starting_structure": "a calculated one from the Materials Project"}, "values": {"static_permittivity": 15.8, "electronic_permittivity": 6.28, "ionic_permittivity": 9.48, "refractive_index": 2.51, "principal_refractive_indices": [2.481, 2.515, 2.521], "birefringence": 0.04, "reflectance_below_the_gap": 0.184, "electronic_polarisability_Å3_per_formula_unit": 35.7, "static_permittivity_tensor": [[14.7, 0, -0.1], [0, 17.0, 0], [-0.1, 0, 15.7]], "electronic_permittivity_tensor": [[6.18, 0, -0.07], [0, 6.32, 0], [-0.07, 0, 6.33]], "born_charges_e": [{"site": "La", "mean": 4.05, "tensor": [[4.0, 0, -0.19], [0, 4.08, 0], [-0.35, 0, 4.06]]}, {"site": "Er1", "mean": 3.88, "tensor": [[3.84, 0, -0.26], [0, 4.32, 0], [-0.09, 0, 3.47]]}, {"site": "Er2", "mean": 3.93, "tensor": [[3.08, 0, 0.3], [0, 4.2, 0], [0.08, 0, 4.53]]}, {"site": "Er3", "mean": 3.75, "tensor": [[3.87, 0, 0.08], [0, 3.64, 0], [0.33, 0, 3.73]]}, {"site": "S1", "mean": -2.6, "tensor": [[-2.41, 0, -0.31], [0, -2.98, 0], [-0.32, 0, -2.41]]}, {"site": "S2", "mean": -2.68, "tensor": [[-3.16, 0, -0.01], [0, -2.39, 0], [0.02, 0, -2.48]]}, {"site": "S3", "mean": -2.47, "tensor": [[-2.55, 0, 0.42], [0, -2.31, 0], [0.25, 0, -2.56]]}, {"site": "S4", "mean": -2.64, "tensor": [[-2.79, 0, -0.41], [0, -3.04, 0], [-0.21, 0, -2.1]]}, {"site": "S5", "mean": -2.57, "tensor": [[-1.9, 0, 0.19], [0, -2.59, 0], [0.24, 0, -3.23]]}, {"site": "S6", "mean": -2.63, "tensor": [[-1.97, 0, 0.21], [0, -2.93, 0], [0.05, 0, -3.0]]}], "infrared_active_frequencies_cm-1": [44, 59, 65, 69, 78, 97, 118, 126, 134, 173, 179, 184, 189, 200, 202, 206, 220, 225, 229, 229, 249, 249, 277, 287, 296, 307, 332], "permittivity_that_each_adds": [0.0, 0.0, 0.03, 0.0, 0.0, 0.02, 0.11, 0.02, 0.1, 1.31, 1.72, 2.69, 0.48, 0.48, 0.18, 0.94, 0.09, 0.37, 0.01, 0.57, 0.11, 0.09, 0.0, 0.01, 0.01, 0.06, 0.07], "other_optical_frequencies_cm-1": [61, 62, 67, 71, 72, 81, 82, 100, 113, 126, 128, 149, 171, 195, 199, 212, 212, 216, 218, 226, 234, 242, 245, 251, 254, 265, 291, 303, 335, 344], "highest_polar_longitudinal_frequency_cm-1": 348}, "ground_state": {"method": "r²SCAN", "program": "our DFT code", "energy_above_hull_meV_per_atom": 0, "magnetic_order_without_4f_moments": "none"}, "notes_on_the_results": {"notes": ["The least direct gap is only 1.36 eV in r²SCAN, whose gaps are usually too narrow, so the electronic permittivity and the figures that grow with it may be too large. In our tests r²SCAN's ε∞ was 7% above measurement in GaAs, but 29% in Cu₂O, whose band edge has d states.", "Of the 9.48 that the ions add to the mean permittivity, 2.69 comes from the vibration at 184 cm⁻¹ (kinetic energy 82% S), 1.72 from that at 179 cm⁻¹ (82% S and 10% Er) and 1.31 from that at 173 cm⁻¹ (80% S, 10% Er and 10% La). The lowest vibration that adds 0.1 or more is at 118 cm⁻¹ (80% Er and 11% La), and adds 0.11. The polar vibrations' mean frequency, weighted by what each adds and taken over inverse squares, is 187 cm⁻¹. That leaves out those under 118 cm⁻¹, which together add only 0.06.", "The lowest optical vibration's kinetic energy is 79% Er and 17% S, and the highest one's 94% S.", "The structure's symmetry forbids piezoelectricity."]}, "run_times": {"this_property": ["Our DFT code, r²SCAN DFPT Γ-point phonons, permittivity and Born charges with their ground state (20 atoms, 48 k-points, 336-point k-mesh for the field's response in a reduced basis): 31 min on 16 vCPUs (Intel Xeon)."]}}